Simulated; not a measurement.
{"formula": "TiAu2", "space_group": "I4/mmm", "property": "relaxed structure and ground state", "method": {"name": "r²SCAN0", "program": "dft", "in_general": "The crystal is relaxed with density functional theory in a plane-wave PAW code, using r²SCAN0, a hybrid of r²SCAN with a quarter of exact exchange, with spin. DFT starts from a learned potential's guess (PET-MAD or PET-OMat) where that lies near the starting structure, and from the starting structure too where the guess goes far. A few collinear magnetic orders are tried wherever a moment survives, and the relaxation keeps the starting symmetry unless such an order lowers it. All this is at 0 K, for perfectly ordered crystals, without zero-point energy, spin–orbit coupling, a Hubbard U or long-range dispersion forces. Here r²SCAN relaxes each crystal first and searches its magnetic orders. r²SCAN0 then relaxes it again on a coarser k-mesh, and its energy is corrected to the usual mesh by the change that r²SCAN shows between the two. In HSE06, where we tested it, that leaves an error of about 2 meV per atom in an insulator, and up to 20 in a metal. Where both functionals give a crystal no moments and a gap of over 0.15 eV, and r²SCAN shows that the coarser mesh displaces its structure, that is corrected in the same way.", "caveats": ["In a magnetic alloy or element, r²SCAN0 has several states of the d orbitals, and one of lower symmetry may lie below this one. In our tests in HSE06 one did in four of eight such metals, by 0.04 to 0.21 eV per atom."]}, "notes": ["r²SCAN0 began from r²SCAN's result, and ran on a coarser k-mesh. Its energy is corrected to the usual mesh by the change that r²SCAN shows between the two, which in a metal leaves it uncertain by 5 to 20 meV per atom."], "caution": "Some of these results are doubtful; see the notes after them.", "structure": {"cell": {"a": 3.44, "c": 8.64}, "sites": [["Ti", "2a", 0, 0, 0], ["Au", "4e", 0, 0, 0.3362]], "relaxed_in": "r²SCAN0", "starting_structure": "a calculated one from the Materials Project", "before_relaxation": {"space_group": "I4/mmm", "cell": {"a": 3.437, "c": 8.579}, "sites": [["Ti", "2a", 0, 0, 0], ["Au", "4e", 0, 0, 0.3356]]}}, "values": {"volume_Å3_per_atom": 17.04, "density_g_per_cm3": 14.35, "formation_energy_eV_per_atom": -0.499, "band_gap_eV": 0.0, "magnetic_order": "antiferromagnetic", "net_spin_moment_μB_per_formula_unit": 0.0, "largest_atomic_spin_moment_μB": 0.99}, "notes_on_the_results": {"notes": ["Relaxed TiAu₂: space group I4/mmm, 3 atoms in the primitive cell, 17.04 Å³ per atom, 14.35 g/cm³", "Neighbours: Ti has 10 Au (8 at 2.81 and 2 at 2.90 Å) and 4 Ti at 3.44 Å. Au has 5 Ti (4 at 2.81 and 1 at 2.90 Å) and 5 Au (1 at 2.83 and 4 at 2.85 Å).", "Formation energy: −0.499 eV per atom, from ω-Ti (space group P6/mmm, ferrimagnetic in the lowest state that our search found in r²SCAN0, unlike the real metal; r²SCAN0 puts this form 99 meV per atom lower than hcp Ti) and fcc Au (space group Fm-3m).", "Magnetism: antiferromagnetic, with no net moment. Spins are parallel out to 4.86 Å, and opposed in all of the Ti–Ti pairs at 4.96 Å and in none at 6.88 Å. The spins form alternating (001) layers, 4.3 Å apart. The moments within atomic spheres, whose radii are about 0.4 of each atom's shortest bond and so grow with it, are Ti ±0.99 μB. This order is the lowest that a search in r²SCAN found from six collinear starts. In r²SCAN itself, the best order with opposed spins lies 18.0 meV per Ti below parallel spins.", "A second start, with a U on the open shells, didn't converge in at least one of the states that were compared. So a lower state may have been missed, which can lie 0.2 eV per atom below this one. In a magnetic alloy or element, r²SCAN0 has several states of the d orbitals, and one of lower symmetry may lie below this one. In our tests in HSE06 one did in four of eight such metals, by 0.04 to 0.21 eV per atom.", "r²SCAN had relaxed the crystal to 16.87 Å³ per atom.", "Band gap (r²SCAN0): none, so it is a metal."]}, "run_times": {"this_calculation": ["r²SCAN single point, 14 runs: from 3 s (3 atoms, 200 k-points, spin-polarised) to 13 s (3 atoms, 4,000 k-points, spin-polarised) on 4 vCPUs (AMD EPYC), summing to 95 s.", "r²SCAN single point, 2 runs (spin-polarised): 11 s (12 atoms, 256 k-points, light settings) and 12 s (6 atoms, 2,000 k-points) on 16 vCPUs.", "r²SCAN relaxation (3 atoms, 864 k-points, spin-polarised, 6 steps): 8 s on 4 vCPUs (AMD EPYC).", "r²SCAN relaxation (3 atoms, 4,000 k-points, spin-polarised, 6 steps): 19 s on 16 vCPUs (Intel Xeon).", "r²SCAN single point (6 atoms, 300 k-points, spin-polarised, light settings): 15 s on 4 vCPUs (AMD EPYC).", "r²SCAN0 single point, 3 runs (spin-polarised): from 1.9 min (3 atoms, 576 k-points) to 7.0 min (6 atoms, 288 k-points) on 16 vCPUs, summing to 12 min.", "r²SCAN0 single point, with its SCF unconverged, 2 runs (6 atoms, 288 k-points, spin-polarised): 69 s to 2.0 min each on 16 vCPUs (AMD EPYC).", "r²SCAN0 relaxation, 2 runs (spin-polarised, 5 steps): 5.5 min (3 atoms, 576 k-points) and 27 min (6 atoms, 288 k-points) on 16 vCPUs.", "Together these used 13 vCPU-hours."]}}